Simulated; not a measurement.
{"formula": "AgNb3S6", "space_group": "P6_3/mcm", "property": "relaxed structure and formation energy", "method": {"name": "r²SCAN", "program": "dft", "known_error": "On compounds other than oxides and halides in our tests, it missed measured formation enthalpies by 0.06 eV per atom and volumes by 1.6% on average. Its competing phases and elements may have used any of our builds. Put on one zero, their energies agreed within 0.13 meV per atom in nine of ten, but about one magnetic run in fifty ended in another state."}, "notes": ["A learned potential took the relaxation's first steps, and DFT finished it. No distortion of lower symmetry was looked for, except any that an order of spins or orbitals brings, so the crystal may be unstable against one.", "The hull is built from a list of measured and predicted phases of these elements, in the same method. Most of those were relaxed by a learned potential and then loosely by DFT, which in a few left the potential's cell as it was.", "In our tests the cohesive energies of 22 transition metals missed by 0.4 eV per atom on average, and a compound carries its elements' errors in proportion.", "The states at the Fermi level are averaged over about 0.1 eV.", "A label such as Nb1 counts that element's sites, in the structure's order.", "The formation energy is relative to fcc Ag, bcc Nb and orthorhombic S₈.", "Our list of phases has no other structure of this formula, so none was compared."], "values": {"formation_energy_eV_per_atom": -1.116, "energy_above_hull_meV_per_atom": 0, "cohesive_energy_eV_per_atom": 5.11, "band_gap_eV": 0.0, "states_at_fermi_level_per_eV_per_atom": 0.59, "unenhanced_sommerfeld_coefficient_mJ_per_K2_per_mol_of_atoms": 1.38, "density_g_per_cm3": 4.83, "volume_Å3_per_atom": 19.89, "magnetic_order": "none", "list_of_orders": [{"order": "parallel spins", "energy_meV_per_magnetic_atom": -3.1}, {"order": "no moments", "energy_meV_per_magnetic_atom": 0}], "dimensions_of_bonding": 3, "is_polar": false, "nearest_neighbours_Å": {"Nb–S": 2.47, "Ag–S": 2.68}, "neighbours": {"Ag": "6 S at 2.68 Å [AgS₆ octahedron, angles 79 to 101°]", "Nb1": "6 S at 2.51 Å, 2 Ag at 3.35 Å and 6 Nb at 3.38 Å [NbS₆ trigonal prism]", "Nb2": "6 S at 2.47 Å and 6 Nb at 3.38 Å [NbS₆ trigonal prism]", "S": "3 Nb (2 at 2.47 and 1 at 2.51 Å) and 1 Ag at 2.68 Å"}, "lowest_mixture_of_other_formulas": [{"formula": "AgNb4S8", "space_group": "P-1", "share_of_atoms": 0.867, "formation_energy_eV_per_atom": -1.139, "structure_is_by_analogy": true}, {"formula": "AgNbS2", "space_group": "P6_3/mmc", "share_of_atoms": 0.133, "formation_energy_eV_per_atom": -0.944, "structure_is_from": "OQMD"}], "energy_above_that_mixture_meV_per_atom": -3}, "structure": {"cell": {"a": 5.853, "c": 13.407}, "sites": [["Ag", "2b", 0, 0, 0], ["Nb", "2a", 0, 0, 0.25], ["Nb", "4c", "1/3", "2/3", 0.25], ["S", "12k", 0.3381, 0, 0.1351]], "relaxed_in": "r²SCAN", "before_relaxation": {"source": "a guess, made by putting other elements into another crystal's structure, and relaxing or resizing it with learned potentials", "space_group": "P6_3/mcm", "cell": {"a": 5.868, "c": 13.398}, "sites": [["Ag", "2b", 0, 0, 0], ["Nb", "2a", 0, 0, 0.25], ["Nb", "4c", "1/3", "2/3", 0.25], ["S", "12k", 0.3388, 0, 0.1352]]}}, "notes_on_the_results": {"notes": ["Through its 6 S, Ag shares faces with 2 Nb, and corners with 12 Nb. Through its 6 S, Nb1 shares faces with 2 Ag, and edges with 6 Nb. Through its 6 S, Nb2 shares edges with 6 Nb, and corners with 6 Ag.", "The relaxed crystal is itself among the listed phases, one built by analogy with a form of PbNb₃S₆.", "This is the lowest state found from ten collinear starts. The list's distances and energies, per Nb, are from rougher runs with fewer k-points, on the structure relaxed from parallel spins. The differences below zero are too small for those runs to tell, and the lowest had no final run."]}, "run_times": {"relaxation_and_ground_state": ["The learned potential PET-MAD, first guess at the structure, which DFT may not use (20 atoms): 8 s on 4 vCPUs (AMD EPYC).", "r²SCAN single point, 2 runs (20 atoms): 9 s (108 k-points, light settings) and 15 s (32 k-points, spin-polarised) on 4 vCPUs (AMD EPYC).", "r²SCAN single point, 13 runs: from 7 s (20 atoms, 108 k-points, spin-polarised, light settings) to 36 s (40 atoms, 54 k-points, spin-polarised, light settings) on 16 vCPUs (AMD EPYC), summing to 3.8 min.", "r²SCAN relaxation, 4 runs (20 atoms, 147 k-points, spin-polarised): from 15 s (2 steps) to 23 s (4 steps) on 16 vCPUs (AMD EPYC), summing to 79 s.", "r²SCAN single point with band energies (20 atoms, 147 k-points, bands at 72 k-points): 16 s on 16 vCPUs (AMD EPYC).", "Together these used 88 vCPU-minutes."]}}